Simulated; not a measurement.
{"formula": "CaY2O4", "space_group": "Cmcm", "property": "point defect", "of": {"defect": "Y vacancy"}, "method": {"name": "r²SCAN supercell at one k-point, searched from several starting structures in PBEsol, corrected for its size, and set against HSE06's band edges", "program": "VASP 6.6.1, with our DFT code for the band edges and the permittivity, and pydefect 0.10.1 for the correction", "known_error": "This sort of defect wasn't checked systematically, but donors' levels deeper than 0.1 eV were 0.4 eV from measured ones on average, and anion vacancies' 0.6 eV, and localised holes were up to 0.8 eV too deep; formation energies were 0.5 eV off for Schottky and Frenkel pairs, nearly all in halides, and a like calculation of neutral oxygen vacancies was 0.8 eV off."}, "notes": ["Charges from +3 to −3 were calculated, in a supercell of 70 atoms whose images lie 9.9 Å apart. There, at one mean-value k-point, away from Γ, VASP relaxed 50 defect structures with PBEsol, and then, with r²SCAN, the best at each charge that the defect held. A relaxation stops, often at its first step in the second functional, once it is predicted to gain under 4 meV more in the first or 8 meV in the second, and that gain is counted. One that runs out of steps may have up to 50 meV left. The size correction (after Kumagai and Oba) uses a static permittivity of 17 to 45 by axis.", "At a charge of −1 or above, the vacancy's holes can bond the anions around it in many ways. So further starting structures brought those anions together, or moved one towards the empty site. The most promising new structures, if any, were also relaxed in r²SCAN, and count where it finds them clearly lower. A still lower one isn't ruled out.", "The remaining notes are on the crystal's structure and ground state.", "The gap in r²SCAN is typically 20 to 30% too narrow, by our tests."], "caution": "Some of these results are doubtful; see the notes after them.", "values": {"host_band_gap_eV": 4.72, "stable_charges": [3, 2, 1, -2, -3], "further_charges_may_be_stable": true, "transition_levels": [{"charges": "+3/+2", "above_valence_band_eV": 0.36, "below_conduction_band_eV": 4.36}, {"charges": "+2/+1", "above_valence_band_eV": 0.92, "below_conduction_band_eV": 3.8}, {"charges": "+1/-2", "above_valence_band_eV": null, "below_conduction_band_eV": null}, {"charges": "-2/-3", "above_valence_band_eV": 1.88, "below_conduction_band_eV": 2.84, "kind": "hole localised at the defect"}], "formation_energy_with_fermi_level_at_valence_band_top_eV": {"+3": 2.3, "+2": 2.66, "+1": 3.58, "0": 4.7, "-1": 6.14, "-2": 6.7, "-3": 8.57}, "formation_energy_with_fermi_level_in_mid_gap_eV": 1.49, "growth_for_these_energies": {"favours_the_defect": "most", "chemical_potentials_from_elements_at_0_K_eV": {"Y": -8.03}, "in_equilibrium_with": ["the phases into which the crystal would decompose, in its place", "O₂ gas at 1000 K and 1 bar", "solid Y₂O₃ from the Materials Project"]}, "opposite_growth": {"chemical_potentials_from_elements_at_0_K_eV": {"Y": -0.02}, "in_equilibrium_with": ["the phases into which the crystal would decompose, in its place", "elemental Ca", "solid CaO from the Materials Project", "solid Y₂O₃ from the Materials Project"], "adds_to_formation_energy_eV": 8.01}, "unpaired_electrons": {"+3": 0, "+2": 1, "+1": 0, "-2": 1, "-3": 0}, "capture_of_a_carrier": {"charge_before": -2, "captures": "electron", "zero_phonon_line_eV": 2.84, "relaxation_energy_eV": 1.07, "mean_phonon_energy_meV": 48, "huang_rhys_factor": 22.2, "classical_barrier_to_nonradiative_capture_eV": 0.73, "emission_peak_if_radiative_eV": 1.77, "emission_width_at_300_K_eV": 0.63}}, "structure": {"cell": {"a": 3.299, "b": 10.991, "c": 10.884}, "sites": [["Ca", "4c", 0, 0.1122, 0.25], ["Y", "8f", 0, 0.3677, 0.0745], ["O", "4a", 0, 0, 0], ["O", "4c", 0, 0.4673, 0.25], ["O", "8f", 0, 0.2673, 0.6133]], "relaxed_in": "r²SCAN", "starting_structure": "a calculated one from the Materials Project"}, "ground_state": {"method": "r²SCAN", "program": "our DFT code", "energy_above_hull_meV_per_atom": 74, "magnetic_order": "none"}, "notes_on_the_results": {"notes": ["Aligned by the mean electrostatic potential, HSE06's valence-band top lies 0.74 eV below r²SCAN's, and its conduction-band bottom 0.28 eV above r²SCAN's, whose gap is 3.70 eV with the supercell's settings. Unless it is said below, a deep level stays put while those edges move, so its depth changes by that edge's shift.", "The level (+1/−2) isn't settled, since if the localised hole comes out too deep, it comes out too near the valence band. The crossing (+1/−3) doesn't depend on that, and lies 1.25 eV above the valence-band top. At the level (−2/−3) the hole is localised on a single O (one with 2 Ca and 1 Y neighbours). Its energy is taken from the orbital that it empties, in the distorted cell with that orbital filled, since r²SCAN would spread it out, and moves with the valence-band top from r²SCAN to HSE06.", "At a charge of −3, its 6 nearest O (at first 2.20 to 2.34 Å away) move about 0.25 Å outwards. At a charge of +1, one O atom nearby moves 2.1 Å, into the empty site, and then has 2 O at 1.49 Å. At a charge of +2, with one unpaired electron and 48% of the atoms' spin on one O, one O atom nearby moves 2.1 Å, into the empty site, and then has 2 O at 1.42 Å. At a charge of +3, one O atom nearby moves 2.2 Å, into the empty site, and then has 1 O at 1.38 Å, while one other O atom moves 1.4 Å towards the site, and 4 atoms have between them formed 2 O–O bonds of 1.39 Å. At a charge of −2 the defect has the localised hole. 80% of its orbital is on one O. The O's bond to Y, of 2.08 Å, lengthens by 0.19 Å, and its 2 bonds to Ca, of 2.19 Å, lengthen by 0.12 Å.", "At a charge of −1 it or the atoms near it can rearrange, but the best such structure that was found misses being stable by 0.48 eV where it comes nearest: one O atom nearby moves 2.9 Å, into the empty site, and then has 1 O at 1.50 Å.", "These energies put the crystal 74 meV per atom above its competing phases of other formulas, so it is taken as level with them, which narrows the chemical potentials' range or fixes them.", "At a charge of −2 the defect can capture an electron from the conduction-band bottom, which frees 2.84 eV. The atoms then move, by 2.2 amu^½ Å in mass-weighted distance, and give 1.07 eV to phonons, so the emission peaks at 1.77 eV. Of that relaxation, 0.35 eV is the correction for the cell's size, mostly for the ions' polarisation beyond it. The motion and its forces are only those within the cell. By the forces that set off that motion, the phonons' mean energy is 48 meV, and so the Huang–Rhys factor is 22. That makes the band 0.54 eV wide at half its height in the cold, and 0.63 eV at 300 K. The two states' parabolas cross 0.73 eV up, which is the classical barrier to capture without light. Any error in HSE06's gap passes into these energies. Stiff modes rule the phonons' mean energy, so the Huang–Rhys factor is a lower bound. In our tests in GaN, this method's emission peaks were 0.15 to 0.9 eV too low.", "By this method a hole also traps itself in the perfect crystal, by 0.55 eV, so no more than the rest of its depth binds it to the defect.", "These numbers aren't settled, and are only for information. Counted from the valence-band top, the runs put the level (+1/−2) at 1.04 eV.", "O₂ is taken as no richer than at 1000 K and 1 bar, and all else is at 0 K. With the Fermi level less than 1.86 eV below the conduction-band bottom its energy is below zero, so it would form until it had pushed the Fermi level back. No growth is in equilibrium with so unstable a crystal. Its own atoms' chemical potentials are on average 0.07 eV higher than those that are used, and one element's may be many times that, which would shift the formation energies, but not the levels.", "The level (+3/+2) lies inside r²SCAN's own valence band, and would leave the gap if it moved with that edge to HSE06's. By this method, the last hole at a charge of +3 is bound hardly more deeply, if at all, than one that traps itself in the perfect crystal, which gains 0.55 eV with its self-interaction avoided. So it may belong or pass to the host, and that charge may not be stable. Only the nearest neighbours are listed, so longer bonds may be left out. HSE06 often makes so wide a gap too narrow, by a few tenths of an eV or, in the widest, by over 2 eV, so levels may lie further from one edge or both than is given, and one just inside the true gap may be missed. The edges' error also passes into the formation energies of charged states, and of those with a shallow or localised carrier.", "The remaining notes are on the crystal's structure and ground state.", "Another structure of this formula, one from the Materials Project in space group Fd-3m, lies 17 meV per atom below the crystal."]}, "run_times": {"this_property": ["Our DFT code, r²SCAN single point (14 atoms, 81 k-points): 7 s on 4 vCPUs (AMD EPYC).", "Our DFT code, HSE06 single point (14 atoms, 24 k-points): 10 s on 16 vCPUs (AMD EPYC).", "Our DFT code, r²SCAN single point with band energies (14 atoms, 96 k-points, bands at 4 k-points): 7 s on 4 vCPUs (AMD EPYC).", "Our DFT code, r²SCAN DFPT Γ-point phonons, permittivity and Born charges with their ground state (14 atoms, 81 k-points, further k-points of its own for the field's response): 35 s on 16 vCPUs (AMD EPYC).", "pydefect, finite-size charge corrections, 62 runs: 2 to 4 s each on 4 vCPUs, summing to 3.0 min.", "Its runs, timed or not, include those on the perfect crystal, and any on an element, but not those behind its hull of competing phases."]}}